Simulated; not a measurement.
{"material": "amorphous P₀.₆Ho₀.₄O₂.₁ on GaN", "family": "amorphous insulators on GaN and silicon carbide", "design": {"channel": "GaN", "host": "P", "guest": "Ho", "share": 0.4, "nitrogen": 0}, "what": "one periodic stack of amorphous P₀.₆Ho₀.₄O₂.₁ and GaN(0001), with two interfaces", "formula": "Ga120Ho14H18N120O85P22", "method": "Quenched from the melt with the learned potential PET-MAD, and partly relaxed in r²SCAN (our DFT code) with the channel's inner planes held. The barriers use this stack's line-up, HSE06 edges for the channel, and dielectric-dependent PBE0 edges for the vibrating glass. The channel is two mirrored halves, whose backs are capped with hydrogen and face each other across a gap.", "check_against_measurements": {"summary": "Barriers for holes were compared with 18 photoemission values from three groups, mostly of simple oxides on GaN. A change of insulator within one group's values was 0.63 eV off, against 1.03 eV for predicting no change, but among the metal oxides alone it was hardly better than predicting no change. Barriers for electrons failed the same check (1.6 eV off, no better than no change), and oxynitrides, the interface's own dipole and the other properties are unchecked.", "properties": {"barrier for holes": {"bar": "missed, with an error in a change of 0.63 eV, where 0.5 was allowed and predicting no change gives 1.03", "least_change_taken_as_resolved": "0.65 eV"}}, "failed": {"barrier for electrons": "an error in a change of 1.63 eV, against a bar of 0.50 and 1.60 for predicting no change"}}, "known_limit": "Against 12 measured cases on GaN and SiC, ten of this method's conduction edges were within about 0.8 eV, as often high as low. MgO's was about 3 eV too low, and that of an oxide of Al and Ti 1.5 eV too high. So a change in the barrier for electrons between insulators was no better than predicting none. Where our DFT code holds a lanthanide's 4f shell in the core, it uses pslibrary's PAW files with an added f projector. That projector was set by agreement with VASP, so a repeat in VASP isn't wholly independent.", "caveats": ["The learned potential treated Ho as Y. DFT has Ho with its 4f shell in the core, so the edges leave out any 4f levels.", "By our own rule, a cell is partly crystallised if its cations' strongest Bragg peak is over half a perfect crystal's. Glassy ones have 0.15 to 0.4 of it, and some lie between.", "The hybrid's gaps of these glasses can miss those of real films by about 2 eV either way. Silica's is 9.9 eV against a measured 8.9 (Afanas'ev and Stesmans, 2000), and MgO's barriers on GaN are 2.3 eV for holes and 0.1 for electrons, against a measured 1.2 and 2.8 (Supardan and colleagues, 2019)."], "quench_ps": 13.8, "partly_crystallised": false, "strongest_bragg_peak_of_the_cations": 0.276, "barriers_ev": {"electrons": 3.476, "holes": 1.932}, "r2scan_gap_at_one_k_point_ev": 2.224, "largest_force_left_ev_angstrom": 0.069, "structure_from_learned_potential": {"lattice_angstrom": [[9.567, 5.524, 0.0], [-9.567, 5.524, 0.0], [0.0, 0.0, 47.595]], "sites_fractional": [["Ga", 0.0023, 0.5001, 0.5949], ["Ga", 0.1526, 0.8192, 0.5924], ["Ga", 0.0013, 0.9971, 0.5858], ["Ga", 0.1528, 0.3485, 0.5917], ["Ga", 0.333, 0.6629, 0.5909], ["Ga", 0.3335, 0.1667, 0.5867], ["Ga", 0.5012, 0.4969, 0.5908], ["Ga", 0.6693, 0.8294, 0.5897], ["Ga", 0.4958, 0.9943, 0.5876], ["Ga", 0.6685, 0.3306, 0.5876], ["Ga", 0.8508, 0.6621, 0.5901], ["Ga", 0.8362, 0.1602, 0.5888], ["N", 0.1682, 0.6636, 0.5777], ["N", 0.3273, 0.993, 0.5759], ["N", 0.1659, 0.1754, 0.5786], ["N", 0.3318, 0.4973, 0.5771], ["N", 0.5015, 0.829, 0.5771], ["N", 0.5018, 0.3316, 0.5753], ["N", 0.6754, 0.6646, 0.5784], ["N", 0.8314, 0.9948, 0.5747], ["N", 0.6658, 0.1583, 0.577], ["N", 0.8355, 0.4928, 0.5751], ["N", 0.0038, 0.834, 0.5743], ["N", 0.987, 0.3271, 0.5743], ["Ga", 0.166, 0.6658, 0.5363], ["Ga", 0.3313, 0.9976, 0.535], ["Ga", 0.1666, 0.1694, 0.5355], ["Ga", 0.3327, 0.4995, 0.5358], ["Ga", 0.4998, 0.8319, 0.5352], ["Ga", 0.501, 0.334, 0.5346], ["Ga", 0.6688, 0.6663, 0.5361], ["Ga", 0.8325, 0.9996, 0.5342], ["Ga", 0.6674, 0.1659, 0.535], ["Ga", 0.8352, 0.4995, 0.535], ["Ga", 0.001, 0.8325, 0.5342], ["Ga", 0.9985, 0.3334, 0.5346], ["N", 0.0, 0.5, 0.5215], ["N", 0.1667, 0.8333, 0.5215], ["N", 0.0, 0.0, 0.5215], ["N", 0.1667, 0.3333, 0.5215], ["N", 0.3333, 0.6667, 0.5215], ["N", 0.3333, 0.1667, 0.5215], ["N", 0.5, 0.5, 0.5215], ["N", 0.6667, 0.8333, 0.5215], ["N", 0.5, 0.0, 0.5215], ["N", 0.6667, 0.3333, 0.5215], ["N", 0.8333, 0.6667, 0.5215], ["N", 0.8333, 0.1667, 0.5215], ["Ga", 0.0, 0.5, 0.4804], ["Ga", 0.1667, 0.8333, 0.4804], ["Ga", 0.0, 0.0, 0.4804], ["Ga", 0.1667, 0.3333, 0.4804], ["Ga", 0.3333, 0.6667, 0.4804], ["Ga", 0.3333, 0.1667, 0.4804], ["Ga", 0.5, 0.5, 0.4804], ["Ga", 0.6667, 0.8333, 0.4804], ["Ga", 0.5, 0.0, 0.4804], ["Ga", 0.6667, 0.3333, 0.4804], ["Ga", 0.8333, 0.6667, 0.4804], ["Ga", 0.8333, 0.1667, 0.4804], ["N", 0.1667, 0.6667, 0.4669], ["N", 0.3333, 1.0, 0.4669], ["N", 0.1667, 0.1667, 0.4669], ["N", 0.3333, 0.5, 0.4669], ["N", 0.5, 0.8333, 0.4669], ["N", 0.5, 0.3333, 0.4669], ["N", 0.6667, 0.6667, 0.4669], ["N", 0.8333, 1.0, 0.4669], ["N", 0.6667, 0.1667, 0.4669], ["N", 0.8333, 0.5, 0.4669], ["N", 0.0, 0.8333, 0.4669], ["N", 1.0, 0.3333, 0.4669], ["Ga", 0.1667, 0.6667, 0.4258], ["Ga", 0.3333, 1.0, 0.4258], ["Ga", 0.1667, 0.1667, 0.4258], ["Ga", 0.3333, 0.5, 0.4258], ["Ga", 0.5, 0.8333, 0.4258], ["Ga", 0.5, 0.3333, 0.4258], ["Ga", 0.6667, 0.6667, 0.4258], ["Ga", 0.8333, 1.0, 0.4258], ["Ga", 0.6667, 0.1667, 0.4258], ["Ga", 0.8333, 0.5, 0.4258], ["Ga", 0.0, 0.8333, 0.4258], ["Ga", 1.0, 0.3333, 0.4258], ["N", 0.0, 0.5, 0.4124], ["N", 0.1667, 0.8333, 0.4124], ["N", 0.0, 0.0, 0.4124], ["N", 0.1667, 0.3333, 0.4124], ["N", 0.3333, 0.6667, 0.4124], ["N", 0.3333, 0.1667, 0.4124], ["N", 0.5, 0.5, 0.4124], ["N", 0.6667, 0.8333, 0.4124], ["N", 0.5, 0.0, 0.4124], ["N", 0.6667, 0.3333, 0.4124], ["N", 0.8333, 0.6667, 0.4124], ["N", 0.8333, 0.1667, 0.4124], ["Ga", 0.0, 0.5, 0.3712], ["Ga", 0.1667, 0.8333, 0.3712], ["Ga", 0.0, 0.0, 0.3712], ["Ga", 0.1667, 0.3333, 0.3712], ["Ga", 0.3333, 0.6667, 0.3712], ["Ga", 0.3333, 0.1667, 0.3712], ["Ga", 0.5, 0.5, 0.3712], ["Ga", 0.6667, 0.8333, 0.3712], ["Ga", 0.5, 0.0, 0.3712], ["Ga", 0.6667, 0.3333, 0.3712], ["Ga", 0.8333, 0.6667, 0.3712], ["Ga", 0.8333, 0.1667, 0.3712], ["N", 0.1667, 0.6667, 0.3578], ["N", 0.3333, 1.0, 0.3578], ["N", 0.1667, 0.1667, 0.3578], ["N", 0.3333, 0.5, 0.3578], ["N", 0.5, 0.8333, 0.3578], ["N", 0.5, 0.3333, 0.3578], ["N", 0.6667, 0.6667, 0.3578], ["N", 0.8333, 1.0, 0.3578], ["N", 0.6667, 0.1667, 0.3578], ["N", 0.8333, 0.5, 0.3578], ["N", 0.0, 0.8333, 0.3578], ["N", 1.0, 0.3333, 0.3578], ["H", 0.3333, 1.0, 0.3364], ["H", 0.1667, 0.1667, 0.3364], ["H", 0.3333, 0.5, 0.3364], ["H", 0.5, 0.8333, 0.3364], ["H", 0.6667, 0.6667, 0.3364], ["H", 0.6667, 0.1667, 0.3364], ["H", 0.8333, 0.5, 0.3364], ["H", 0.0, 0.8333, 0.3364], ["H", 1.0, 0.3333, 0.3364], ["Ga", 0.9956, 0.4925, 0.0028], ["Ga", 0.1649, 0.8347, 0.0012], ["Ga", 0.0045, 0.0031, 0.001], ["Ga", 0.166, 0.3296, 0.0009], ["Ga", 0.3348, 0.6735, 0.0015], ["Ga", 0.3434, 0.1695, 0.998], ["Ga", 0.503, 0.5032, 0.0], ["Ga", 0.6606, 0.8355, 0.0012], ["Ga", 0.5005, 0.0136, 0.9981], ["Ga", 0.6545, 0.3213, 0.9991], ["Ga", 0.8385, 0.6666, 0.9993], ["Ga", 0.8356, 0.1672, 0.0014], ["N", 0.1624, 0.6645, 0.0131], ["N", 0.3289, 0.9968, 0.0138], ["N", 0.1717, 0.1668, 0.0138], ["N", 0.3333, 0.5027, 0.0118], ["N", 0.4988, 0.8395, 0.0143], ["N", 0.4993, 0.3418, 0.0149], ["N", 0.6714, 0.6718, 0.0119], ["N", 0.8335, 0.9981, 0.0126], ["N", 0.6718, 0.1664, 0.0146], ["N", 0.8264, 0.4945, 0.0122], ["N", 0.9977, 0.8339, 0.014], ["N", 0.0029, 0.33, 0.0154], ["Ga", 0.1665, 0.667, 0.0547], ["Ga", 0.3336, 0.0004, 0.0543], ["Ga", 0.1685, 0.1667, 0.0545], ["Ga", 0.3337, 0.5, 0.0542], ["Ga", 0.5001, 0.8353, 0.0547], ["Ga", 0.4995, 0.3338, 0.0547], ["Ga", 0.6675, 0.6671, 0.054], ["Ga", 0.8335, 0.9999, 0.0545], ["Ga", 0.6667, 0.1663, 0.0547], ["Ga", 0.8309, 0.4985, 0.0541], ["Ga", 0.9998, 0.8335, 0.0548], ["Ga", 0.0004, 0.3322, 0.0556], ["N", 0.0, 0.5, 0.068], ["N", 0.1667, 0.8333, 0.068], ["N", 0.0, 0.0, 0.068], ["N", 0.1667, 0.3333, 0.068], ["N", 0.3333, 0.6667, 0.068], ["N", 0.3333, 0.1667, 0.068], ["N", 0.5, 0.5, 0.068], ["N", 0.6667, 0.8333, 0.068], ["N", 0.5, 0.0, 0.068], ["N", 0.6667, 0.3333, 0.068], ["N", 0.8333, 0.6667, 0.068], ["N", 0.8333, 0.1667, 0.068], ["Ga", 0.0, 0.5, 0.1091], ["Ga", 0.1667, 0.8333, 0.1091], ["Ga", 0.0, 0.0, 0.1091], ["Ga", 0.1667, 0.3333, 0.1091], ["Ga", 0.3333, 0.6667, 0.1091], ["Ga", 0.3333, 0.1667, 0.1091], ["Ga", 0.5, 0.5, 0.1091], ["Ga", 0.6667, 0.8333, 0.1091], ["Ga", 0.5, 0.0, 0.1091], ["Ga", 0.6667, 0.3333, 0.1091], ["Ga", 0.8333, 0.6667, 0.1091], ["Ga", 0.8333, 0.1667, 0.1091], ["N", 0.1667, 0.6667, 0.1226], ["N", 0.3333, 1.0, 0.1226], ["N", 0.1667, 0.1667, 0.1226], ["N", 0.3333, 0.5, 0.1226], ["N", 0.5, 0.8333, 0.1226], ["N", 0.5, 0.3333, 0.1226], ["N", 0.6667, 0.6667, 0.1226], ["N", 0.8333, 1.0, 0.1226], ["N", 0.6667, 0.1667, 0.1226], ["N", 0.8333, 0.5, 0.1226], ["N", 0.0, 0.8333, 0.1226], ["N", 1.0, 0.3333, 0.1226], ["Ga", 0.1667, 0.6667, 0.1637], ["Ga", 0.3333, 1.0, 0.1637], ["Ga", 0.1667, 0.1667, 0.1637], ["Ga", 0.3333, 0.5, 0.1637], ["Ga", 0.5, 0.8333, 0.1637], ["Ga", 0.5, 0.3333, 0.1637], ["Ga", 0.6667, 0.6667, 0.1637], ["Ga", 0.8333, 1.0, 0.1637], ["Ga", 0.6667, 0.1667, 0.1637], ["Ga", 0.8333, 0.5, 0.1637], ["Ga", 0.0, 0.8333, 0.1637], ["Ga", 1.0, 0.3333, 0.1637], ["N", 0.0, 0.5, 0.1772], ["N", 0.1667, 0.8333, 0.1772], ["N", 0.0, 0.0, 0.1772], ["N", 0.1667, 0.3333, 0.1772], ["N", 0.3333, 0.6667, 0.1772], ["N", 0.3333, 0.1667, 0.1772], ["N", 0.5, 0.5, 0.1772], ["N", 0.6667, 0.8333, 0.1772], ["N", 0.5, 0.0, 0.1772], ["N", 0.6667, 0.3333, 0.1772], ["N", 0.8333, 0.6667, 0.1772], ["N", 0.8333, 0.1667, 0.1772], ["Ga", 0.0, 0.5, 0.2183], ["Ga", 0.1667, 0.8333, 0.2183], ["Ga", 0.0, 0.0, 0.2183], ["Ga", 0.1667, 0.3333, 0.2183], ["Ga", 0.3333, 0.6667, 0.2183], ["Ga", 0.3333, 0.1667, 0.2183], ["Ga", 0.5, 0.5, 0.2183], ["Ga", 0.6667, 0.8333, 0.2183], ["Ga", 0.5, 0.0, 0.2183], ["Ga", 0.6667, 0.3333, 0.2183], ["Ga", 0.8333, 0.6667, 0.2183], ["Ga", 0.8333, 0.1667, 0.2183], ["N", 0.1667, 0.6667, 0.2317], ["N", 0.3333, 1.0, 0.2317], ["N", 0.1667, 0.1667, 0.2317], ["N", 0.3333, 0.5, 0.2317], ["N", 0.5, 0.8333, 0.2317], ["N", 0.5, 0.3333, 0.2317], ["N", 0.6667, 0.6667, 0.2317], ["N", 0.8333, 1.0, 0.2317], ["N", 0.6667, 0.1667, 0.2317], ["N", 0.8333, 0.5, 0.2317], ["N", 0.0, 0.8333, 0.2317], ["N", 1.0, 0.3333, 0.2317], ["H", 0.3333, 1.0, 0.2532], ["H", 0.1667, 0.1667, 0.2532], ["H", 0.3333, 0.5, 0.2532], ["H", 0.5, 0.8333, 0.2532], ["H", 0.6667, 0.6667, 0.2532], ["H", 0.6667, 0.1667, 0.2532], ["H", 0.8333, 0.5, 0.2532], ["H", 0.0, 0.8333, 0.2532], ["H", 1.0, 0.3333, 0.2532], ["Ho", 0.8045, 0.8279, 0.931], ["P", 0.1966, 0.1328, 0.8], ["O", 0.1737, 0.2556, 0.8062], ["O", 0.888, 0.1265, 0.6293], ["Ho", 0.5033, 0.1981, 0.9326], ["P", 0.8957, 0.045, 0.6977], ["O", 0.3686, 0.9072, 0.8068], ["O", 0.8327, 0.2517, 0.768], ["O", 0.3543, 0.7003, 0.9621], ["P", 0.5843, 0.5179, 0.7919], ["O", 0.7451, 0.9242, 0.8442], ["P", 0.8725, 0.3226, 0.948], ["O", 0.0924, 0.3804, 0.761], ["O", 0.3236, 0.4009, 0.8679], ["O", 0.6183, 0.1974, 0.8952], ["O", 0.6492, 0.0088, 0.7548], ["O", 0.3571, 0.6812, 0.6293], ["O", 0.1468, 0.2967, 0.9614], ["P", 0.8327, 0.8919, 0.8648], ["O", 0.2633, 0.111, 0.8278], ["Ho", 0.5384, 0.8774, 0.8378], ["O", 0.666, 0.0945, 0.8046], ["O", 0.279, 0.1658, 0.9582], ["O", 0.4991, 0.9631, 0.9595], ["O", 0.9348, 0.3408, 0.7182], ["O", 0.7824, 0.6469, 0.6843], ["O", 0.0727, 0.0011, 0.7894], ["O", 0.4769, 0.0013, 0.6289], ["O", 0.7015, 0.8757, 0.6297], ["P", 0.0339, 0.7592, 0.9423], ["O", 0.1292, 0.9273, 0.6882], ["O", 0.0113, 0.0328, 0.9609], ["O", 0.9746, 0.6613, 0.6185], ["O", 0.3727, 0.0405, 0.6702], ["Ho", 0.4378, 0.3997, 0.6659], ["O", 0.3698, 0.1213, 0.8876], ["O", 0.8402, 0.1832, 0.9626], ["O", 0.2527, 0.1854, 0.6722], ["O", 0.0052, 0.84, 0.92], ["P", 0.4895, 0.8269, 0.9479], ["O", 0.3282, 0.1312, 0.7168], ["O", 0.4694, 0.7589, 0.7968], ["P", 0.9359, 0.6078, 0.7379], ["O", 0.6034, 0.3389, 0.6706], ["O", 0.6214, 0.6305, 0.9159], ["P", 0.1444, 0.1658, 0.948], ["O", 0.7765, 0.7321, 0.8641], ["O", 0.1385, 0.1675, 0.9164], ["O", 0.5039, 0.0157, 0.7147], ["O", 0.5156, 0.132, 0.7607], ["P", 0.5133, 0.0103, 0.7454], ["Ho", 0.0225, 0.3755, 0.6682], ["Ho", 0.1957, 0.1546, 0.8706], ["O", 0.4556, 0.6585, 0.8611], ["O", 0.3641, 0.4989, 0.93], ["Ho", 0.0043, 0.7042, 0.6665], ["O", 0.4991, 0.3802, 0.9147], ["O", 0.5039, 0.1819, 0.9772], ["O", 0.5466, 0.2971, 0.8533], ["O", 0.7183, 0.722, 0.7299], ["P", 0.5124, 0.1686, 0.8722], ["O", 0.7477, 0.0178, 0.7012], ["O", 0.2124, 0.8915, 0.6309], ["P", 0.5014, 0.5025, 0.9312], ["O", 0.8069, 0.9306, 0.8946], ["O", 0.2229, 0.6588, 0.7828], ["P", 0.3022, 0.5294, 0.8618], ["O", 0.2847, 0.4952, 0.6687], ["O", 0.8737, 0.9496, 0.6692], ["O", 0.7699, 0.524, 0.7307], ["O", 0.5496, 0.4831, 0.71], ["O", 0.4985, 0.4876, 0.6279], ["O", 0.713, 0.6576, 0.7871], ["P", 0.7538, 0.0972, 0.7798], ["Ho", 0.4712, 0.3052, 0.7452], ["O", 0.888, 0.6956, 0.9603], ["P", 0.3528, 0.0222, 0.6374], ["Ho", 0.5753, 0.5321, 0.8663], ["P", 0.8566, 0.9779, 0.6376], ["O", 0.2158, 0.545, 0.8847], ["O", 0.7401, 0.3352, 0.9506], ["Ho", 0.5762, 0.9829, 0.6745], ["O", 0.393, 0.865, 0.7559], ["O", 0.522, 0.5077, 0.8212], ["Ho", 0.8758, 0.863, 0.763], ["O", 0.8724, 0.4603, 0.6647], ["O", 0.152, 0.8554, 0.963], ["O", 0.715, 0.3396, 0.6246], ["O", 0.9702, 0.7314, 0.7559], ["O", 0.5458, 0.4975, 0.9621], ["O", 0.6247, 0.8245, 0.961], ["O", 0.6038, 0.3873, 0.7872], ["P", 0.9612, 0.3656, 0.7486], ["O", 0.8418, 0.0326, 0.7836], ["O", 0.0857, 0.4239, 0.6219], ["P", 0.2556, 0.0707, 0.689], ["P", 0.3087, 0.6418, 0.66], ["O", 0.9586, 0.941, 0.6236], ["Ho", 0.4809, 0.1582, 0.8092], ["P", 0.3564, 0.7932, 0.7867], ["O", 0.3242, 0.1823, 0.7796], ["P", 0.7252, 0.3366, 0.6568], ["O", 0.4217, 0.7585, 0.6778], ["O", 0.0039, 0.1882, 0.6874], ["O", 0.0691, 0.6545, 0.9305], ["O", 0.0173, 0.6361, 0.7115], ["O", 0.1628, 0.6273, 0.6652], ["O", 0.9944, 0.4474, 0.9656], ["Ho", 0.2684, 0.4774, 0.791], ["O", 0.2341, 0.5164, 0.8335], ["O", 0.9444, 0.3413, 0.9202], ["O", 0.4609, 0.4835, 0.7704], ["O", 0.3678, 0.1566, 0.6254], ["Ho", 0.1693, 0.5202, 0.9283], ["O", 0.4993, 0.0542, 0.8516], ["O", 0.99, 0.983, 0.859], ["O", 0.7346, 0.207, 0.6651], ["P", 0.7042, 0.6047, 0.7119], ["O", 0.4832, 0.8159, 0.9171], ["O", 0.9421, 0.9936, 0.7224], ["O", 0.9469, 0.4973, 0.7577]]}, "structure_after_r2scan": {"lattice_angstrom": [[9.567, 5.524, 0.0], [-9.567, 5.524, 0.0], [0.0, 0.0, 47.595]], "sites_fractional": [["Ga", 0.0037, 0.4934, 0.5928], ["Ga", 0.1455, 0.8153, 0.5937], ["Ga", 0.0011, 0.9974, 0.5857], ["Ga", 0.1542, 0.3464, 0.5916], ["Ga", 0.3325, 0.6638, 0.5908], ["Ga", 0.3338, 0.1666, 0.5864], ["Ga", 0.4992, 0.4957, 0.5911], ["Ga", 0.6693, 0.8288, 0.5896], ["Ga", 0.4946, 0.9948, 0.588], ["Ga", 0.6689, 0.3325, 0.5878], ["Ga", 0.8491, 0.6624, 0.5904], ["Ga", 0.8356, 0.1587, 0.5891], ["N", 0.1666, 0.6635, 0.5777], ["N", 0.3263, 0.9921, 0.5759], ["N", 0.1661, 0.1751, 0.5783], ["N", 0.331, 0.4983, 0.577], ["N", 0.502, 0.8302, 0.5772], ["N", 0.502, 0.3324, 0.5752], ["N", 0.6737, 0.663, 0.5784], ["N", 0.831, 0.9943, 0.5745], ["N", 0.6663, 0.1602, 0.5775], ["N", 0.8382, 0.4938, 0.5754], ["N", 0.0023, 0.8346, 0.5739], ["N", 0.9883, 0.3241, 0.5738], ["Ga", 0.166, 0.6666, 0.5363], ["Ga", 0.3311, 0.9973, 0.5353], ["Ga", 0.1666, 0.1694, 0.5355], ["Ga", 0.3326, 0.4996, 0.5358], ["Ga", 0.5, 0.8323, 0.5354], ["Ga", 0.5009, 0.3343, 0.5347], ["Ga", 0.6685, 0.666, 0.5362], ["Ga", 0.8325, 0.9996, 0.5342], ["Ga", 0.6674, 0.1662, 0.5353], ["Ga", 0.8354, 0.4999, 0.5351], ["Ga", 0.001, 0.8327, 0.5342], ["Ga", 0.9987, 0.3329, 0.5343], ["N", 0.0, 0.5, 0.5215], ["N", 0.1667, 0.8333, 0.5215], ["N", 0.0, 0.0, 0.5215], ["N", 0.1667, 0.3333, 0.5215], ["N", 0.3333, 0.6667, 0.5215], ["N", 0.3333, 0.1667, 0.5215], ["N", 0.5, 0.5, 0.5215], ["N", 0.6667, 0.8333, 0.5215], ["N", 0.5, 0.0, 0.5215], ["N", 0.6667, 0.3333, 0.5215], ["N", 0.8333, 0.6667, 0.5215], ["N", 0.8333, 0.1667, 0.5215], ["Ga", 0.0, 0.5, 0.4804], ["Ga", 0.1667, 0.8333, 0.4804], ["Ga", 0.0, 0.0, 0.4804], ["Ga", 0.1667, 0.3333, 0.4804], ["Ga", 0.3333, 0.6667, 0.4804], ["Ga", 0.3333, 0.1667, 0.4804], ["Ga", 0.5, 0.5, 0.4804], ["Ga", 0.6667, 0.8333, 0.4804], ["Ga", 0.5, 0.0, 0.4804], ["Ga", 0.6667, 0.3333, 0.4804], ["Ga", 0.8333, 0.6667, 0.4804], ["Ga", 0.8333, 0.1667, 0.4804], ["N", 0.1667, 0.6667, 0.4669], ["N", 0.3333, 1.0, 0.4669], ["N", 0.1667, 0.1667, 0.4669], ["N", 0.3333, 0.5, 0.4669], ["N", 0.5, 0.8333, 0.4669], ["N", 0.5, 0.3333, 0.4669], ["N", 0.6667, 0.6667, 0.4669], ["N", 0.8333, 1.0, 0.4669], ["N", 0.6667, 0.1667, 0.4669], ["N", 0.8333, 0.5, 0.4669], ["N", 0.0, 0.8333, 0.4669], ["N", 1.0, 0.3333, 0.4669], ["Ga", 0.1667, 0.6667, 0.4258], ["Ga", 0.3333, 1.0, 0.4258], ["Ga", 0.1667, 0.1667, 0.4258], ["Ga", 0.3333, 0.5, 0.4258], ["Ga", 0.5, 0.8333, 0.4258], ["Ga", 0.5, 0.3333, 0.4258], ["Ga", 0.6667, 0.6667, 0.4258], ["Ga", 0.8333, 1.0, 0.4258], ["Ga", 0.6667, 0.1667, 0.4258], ["Ga", 0.8333, 0.5, 0.4258], ["Ga", 0.0, 0.8333, 0.4258], ["Ga", 1.0, 0.3333, 0.4258], ["N", 0.0, 0.5, 0.4124], ["N", 0.1667, 0.8333, 0.4124], ["N", 0.0, 0.0, 0.4124], ["N", 0.1667, 0.3333, 0.4124], ["N", 0.3333, 0.6667, 0.4124], ["N", 0.3333, 0.1667, 0.4124], ["N", 0.5, 0.5, 0.4124], ["N", 0.6667, 0.8333, 0.4124], ["N", 0.5, 0.0, 0.4124], ["N", 0.6667, 0.3333, 0.4124], ["N", 0.8333, 0.6667, 0.4124], ["N", 0.8333, 0.1667, 0.4124], ["Ga", 0.0, 0.5, 0.3712], ["Ga", 0.1667, 0.8333, 0.3712], ["Ga", 0.0, 0.0, 0.3712], ["Ga", 0.1667, 0.3333, 0.3712], ["Ga", 0.3333, 0.6667, 0.3712], ["Ga", 0.3333, 0.1667, 0.3712], ["Ga", 0.5, 0.5, 0.3712], ["Ga", 0.6667, 0.8333, 0.3712], ["Ga", 0.5, 0.0, 0.3712], ["Ga", 0.6667, 0.3333, 0.3712], ["Ga", 0.8333, 0.6667, 0.3712], ["Ga", 0.8333, 0.1667, 0.3712], ["N", 0.1667, 0.6667, 0.3578], ["N", 0.3333, 1.0, 0.3578], ["N", 0.1667, 0.1667, 0.3578], ["N", 0.3333, 0.5, 0.3578], ["N", 0.5, 0.8333, 0.3578], ["N", 0.5, 0.3333, 0.3578], ["N", 0.6667, 0.6667, 0.3578], ["N", 0.8333, 1.0, 0.3578], ["N", 0.6667, 0.1667, 0.3578], ["N", 0.8333, 0.5, 0.3578], ["N", 0.0, 0.8333, 0.3578], ["N", 1.0, 0.3333, 0.3578], ["H", 0.3333, 1.0, 0.3364], ["H", 0.1667, 0.1667, 0.3364], ["H", 0.3333, 0.5, 0.3364], ["H", 0.5, 0.8333, 0.3364], ["H", 0.6667, 0.6667, 0.3364], ["H", 0.6667, 0.1667, 0.3364], ["H", 0.8333, 0.5, 0.3364], ["H", 0.0, 0.8333, 0.3364], ["H", 1.0, 0.3333, 0.3364], ["Ga", 0.9966, 0.4943, 0.0023], ["Ga", 0.1654, 0.8367, 0.0007], ["Ga", 0.0056, 0.0057, 0.0006], ["Ga", 0.1671, 0.3315, 0.0006], ["Ga", 0.3347, 0.6747, 0.0014], ["Ga", 0.3455, 0.1718, 0.997], ["Ga", 0.5033, 0.504, 0.9996], ["Ga", 0.6605, 0.8366, 0.001], ["Ga", 0.5019, 0.0161, 0.9977], ["Ga", 0.6536, 0.3228, 1.0], ["Ga", 0.8392, 0.6685, 0.9988], ["Ga", 0.8364, 0.17, 0.0007], ["N", 0.1627, 0.6665, 0.013], ["N", 0.3305, 0.9995, 0.0133], ["N", 0.1728, 0.1685, 0.0134], ["N", 0.3344, 0.5043, 0.0117], ["N", 0.4992, 0.8406, 0.0143], ["N", 0.4986, 0.3428, 0.015], ["N", 0.6716, 0.6725, 0.0116], ["N", 0.8341, 0.0004, 0.0122], ["N", 0.6724, 0.1677, 0.0145], ["N", 0.8271, 0.496, 0.0119], ["N", 0.9985, 0.836, 0.0138], ["N", 0.0036, 0.3317, 0.0151], ["Ga", 0.1664, 0.6673, 0.0546], ["Ga", 0.3338, 0.0008, 0.054], ["Ga", 0.1687, 0.167, 0.0542], ["Ga", 0.3337, 0.5001, 0.054], ["Ga", 0.5001, 0.8355, 0.0546], ["Ga", 0.4989, 0.3337, 0.0548], ["Ga", 0.6675, 0.6671, 0.0538], ["Ga", 0.8336, 0.0003, 0.0542], ["Ga", 0.6668, 0.1661, 0.0547], ["Ga", 0.831, 0.4988, 0.054], ["Ga", 0.9998, 0.8339, 0.0546], ["Ga", 0.0004, 0.3323, 0.0553], ["N", 0.0, 0.5, 0.068], ["N", 0.1667, 0.8333, 0.068], ["N", 0.0, 0.0, 0.068], ["N", 0.1667, 0.3333, 0.068], ["N", 0.3333, 0.6667, 0.068], ["N", 0.3333, 0.1667, 0.068], ["N", 0.5, 0.5, 0.068], ["N", 0.6667, 0.8333, 0.068], ["N", 0.5, 0.0, 0.068], ["N", 0.6667, 0.3333, 0.068], ["N", 0.8333, 0.6667, 0.068], ["N", 0.8333, 0.1667, 0.068], ["Ga", 0.0, 0.5, 0.1091], ["Ga", 0.1667, 0.8333, 0.1091], ["Ga", 0.0, 0.0, 0.1091], ["Ga", 0.1667, 0.3333, 0.1091], ["Ga", 0.3333, 0.6667, 0.1091], ["Ga", 0.3333, 0.1667, 0.1091], ["Ga", 0.5, 0.5, 0.1091], ["Ga", 0.6667, 0.8333, 0.1091], ["Ga", 0.5, 0.0, 0.1091], ["Ga", 0.6667, 0.3333, 0.1091], ["Ga", 0.8333, 0.6667, 0.1091], ["Ga", 0.8333, 0.1667, 0.1091], ["N", 0.1667, 0.6667, 0.1226], ["N", 0.3333, 1.0, 0.1226], ["N", 0.1667, 0.1667, 0.1226], ["N", 0.3333, 0.5, 0.1226], ["N", 0.5, 0.8333, 0.1226], ["N", 0.5, 0.3333, 0.1226], ["N", 0.6667, 0.6667, 0.1226], ["N", 0.8333, 1.0, 0.1226], ["N", 0.6667, 0.1667, 0.1226], ["N", 0.8333, 0.5, 0.1226], ["N", 0.0, 0.8333, 0.1226], ["N", 1.0, 0.3333, 0.1226], ["Ga", 0.1667, 0.6667, 0.1637], ["Ga", 0.3333, 1.0, 0.1637], ["Ga", 0.1667, 0.1667, 0.1637], ["Ga", 0.3333, 0.5, 0.1637], ["Ga", 0.5, 0.8333, 0.1637], ["Ga", 0.5, 0.3333, 0.1637], ["Ga", 0.6667, 0.6667, 0.1637], ["Ga", 0.8333, 1.0, 0.1637], ["Ga", 0.6667, 0.1667, 0.1637], ["Ga", 0.8333, 0.5, 0.1637], ["Ga", 0.0, 0.8333, 0.1637], ["Ga", 1.0, 0.3333, 0.1637], ["N", 0.0, 0.5, 0.1772], ["N", 0.1667, 0.8333, 0.1772], ["N", 0.0, 0.0, 0.1772], ["N", 0.1667, 0.3333, 0.1772], ["N", 0.3333, 0.6667, 0.1772], ["N", 0.3333, 0.1667, 0.1772], ["N", 0.5, 0.5, 0.1772], ["N", 0.6667, 0.8333, 0.1772], ["N", 0.5, 0.0, 0.1772], ["N", 0.6667, 0.3333, 0.1772], ["N", 0.8333, 0.6667, 0.1772], ["N", 0.8333, 0.1667, 0.1772], ["Ga", 0.0, 0.5, 0.2183], ["Ga", 0.1667, 0.8333, 0.2183], ["Ga", 0.0, 0.0, 0.2183], ["Ga", 0.1667, 0.3333, 0.2183], ["Ga", 0.3333, 0.6667, 0.2183], ["Ga", 0.3333, 0.1667, 0.2183], ["Ga", 0.5, 0.5, 0.2183], ["Ga", 0.6667, 0.8333, 0.2183], ["Ga", 0.5, 0.0, 0.2183], ["Ga", 0.6667, 0.3333, 0.2183], ["Ga", 0.8333, 0.6667, 0.2183], ["Ga", 0.8333, 0.1667, 0.2183], ["N", 0.1667, 0.6667, 0.2317], ["N", 0.3333, 1.0, 0.2317], ["N", 0.1667, 0.1667, 0.2317], ["N", 0.3333, 0.5, 0.2317], ["N", 0.5, 0.8333, 0.2317], ["N", 0.5, 0.3333, 0.2317], ["N", 0.6667, 0.6667, 0.2317], ["N", 0.8333, 1.0, 0.2317], ["N", 0.6667, 0.1667, 0.2317], ["N", 0.8333, 0.5, 0.2317], ["N", 0.0, 0.8333, 0.2317], ["N", 1.0, 0.3333, 0.2317], ["H", 0.3333, 1.0, 0.2532], ["H", 0.1667, 0.1667, 0.2532], ["H", 0.3333, 0.5, 0.2532], ["H", 0.5, 0.8333, 0.2532], ["H", 0.6667, 0.6667, 0.2532], ["H", 0.6667, 0.1667, 0.2532], ["H", 0.8333, 0.5, 0.2532], ["H", 0.0, 0.8333, 0.2532], ["H", 1.0, 0.3333, 0.2532], ["Ho", 0.8107, 0.8437, 0.9313], ["P", 0.1998, 0.1501, 0.7986], ["O", 0.1788, 0.2751, 0.8028], ["O", 0.8771, 0.1239, 0.6287], ["Ho", 0.5154, 0.2228, 0.9319], ["P", 0.896, 0.0597, 0.6969], ["O", 0.3714, 0.9267, 0.8056], ["O", 0.8497, 0.2701, 0.77], ["O", 0.3529, 0.7014, 0.9621], ["P", 0.5903, 0.5346, 0.7915], ["O", 0.7455, 0.941, 0.845], ["P", 0.8792, 0.3296, 0.9467], ["O", 0.1048, 0.4073, 0.7585], ["O", 0.3256, 0.4122, 0.8664], ["O", 0.6176, 0.2069, 0.8942], ["O", 0.6633, 0.0379, 0.7532], ["O", 0.3513, 0.6857, 0.629], ["O", 0.1516, 0.3025, 0.9611], ["P", 0.8335, 0.9066, 0.8651], ["O", 0.264, 0.1303, 0.827], ["Ho", 0.5411, 0.8935, 0.8376], ["O", 0.6675, 0.109, 0.8041], ["O", 0.2824, 0.1706, 0.9574], ["O", 0.4992, 0.9646, 0.9597], ["O", 0.9302, 0.3494, 0.7184], ["O", 0.7833, 0.6606, 0.6838], ["O", 0.0762, 0.0185, 0.7879], ["O", 0.4768, 0.0058, 0.6291], ["O", 0.7051, 0.869, 0.6293], ["P", 0.0321, 0.7617, 0.9417], ["O", 0.1325, 0.9426, 0.6882], ["O", 0.014, 0.0383, 0.9603], ["O", 0.9738, 0.6778, 0.6192], ["O", 0.3749, 0.0516, 0.6701], ["Ho", 0.4355, 0.4135, 0.6674], ["O", 0.3703, 0.1346, 0.8869], ["O", 0.8424, 0.1901, 0.9619], ["O", 0.2559, 0.1982, 0.6711], ["O", 0.0038, 0.8447, 0.9199], ["P", 0.4885, 0.8287, 0.9481], ["O", 0.3335, 0.1516, 0.7161], ["O", 0.4765, 0.7804, 0.7969], ["P", 0.9374, 0.6228, 0.7374], ["O", 0.6023, 0.3533, 0.6726], ["O", 0.6282, 0.6467, 0.9173], ["P", 0.1479, 0.1715, 0.9475], ["O", 0.7752, 0.7468, 0.8638], ["O", 0.1413, 0.1735, 0.916], ["O", 0.5102, 0.0386, 0.7143], ["O", 0.5237, 0.154, 0.7604], ["P", 0.5234, 0.0336, 0.745], ["Ho", 0.0208, 0.3905, 0.668], ["Ho", 0.1981, 0.1669, 0.8701], ["O", 0.4582, 0.6702, 0.8606], ["O", 0.3676, 0.5087, 0.9287], ["Ho", 0.0034, 0.7171, 0.6665], ["O", 0.5075, 0.3982, 0.9122], ["O", 0.5107, 0.1901, 0.9762], ["O", 0.5471, 0.3078, 0.8523], ["O", 0.7242, 0.7433, 0.7288], ["P", 0.5119, 0.18, 0.8714], ["O", 0.7474, 0.0317, 0.6991], ["O", 0.2132, 0.8958, 0.6316], ["P", 0.5056, 0.5141, 0.9305], ["O", 0.8097, 0.944, 0.8953], ["O", 0.2319, 0.6789, 0.7813], ["P", 0.3046, 0.5412, 0.8608], ["O", 0.2835, 0.5094, 0.6697], ["O", 0.8759, 0.9589, 0.6693], ["O", 0.7711, 0.5412, 0.7304], ["O", 0.5509, 0.5028, 0.7102], ["O", 0.4839, 0.4855, 0.6281], ["O", 0.7175, 0.6734, 0.7854], ["P", 0.76, 0.1135, 0.7801], ["Ho", 0.4754, 0.3231, 0.7453], ["O", 0.887, 0.6969, 0.9597], ["P", 0.3527, 0.0274, 0.6376], ["Ho", 0.5774, 0.5461, 0.8658], ["P", 0.8565, 0.9799, 0.6375], ["O", 0.2163, 0.5538, 0.8837], ["O", 0.7475, 0.3424, 0.947], ["Ho", 0.5741, 1.0, 0.6747], ["O", 0.4066, 0.8863, 0.7553], ["O", 0.5337, 0.527, 0.8212], ["Ho", 0.8797, 0.879, 0.7623], ["O", 0.8705, 0.4726, 0.664], ["O", 0.151, 0.8557, 0.9624], ["O", 0.7, 0.3664, 0.6252], ["O", 0.9748, 0.7493, 0.7546], ["O", 0.5393, 0.491, 0.9612], ["O", 0.6244, 0.8267, 0.9609], ["O", 0.6069, 0.4026, 0.7864], ["P", 0.9659, 0.3822, 0.7484], ["O", 0.8396, 0.04, 0.784], ["O", 0.081, 0.4211, 0.6219], ["P", 0.2587, 0.0859, 0.6888], ["P", 0.3057, 0.654, 0.6599], ["O", 0.9661, 0.9527, 0.624], ["Ho", 0.4827, 0.1735, 0.8087], ["P", 0.3637, 0.8136, 0.7861], ["O", 0.3292, 0.1949, 0.7788], ["P", 0.7205, 0.3526, 0.6567], ["O", 0.4181, 0.7762, 0.6766], ["O", 0.0025, 0.2015, 0.6857], ["O", 0.0679, 0.659, 0.929], ["O", 0.0162, 0.6463, 0.7106], ["O", 0.1583, 0.637, 0.6642], ["O", 0.9982, 0.4547, 0.9648], ["Ho", 0.2732, 0.4961, 0.7897], ["O", 0.2399, 0.5317, 0.8323], ["O", 0.9571, 0.3476, 0.9196], ["O", 0.4637, 0.4989, 0.7705], ["O", 0.3666, 0.1594, 0.6248], ["Ho", 0.1746, 0.5321, 0.9273], ["O", 0.4971, 0.0652, 0.8508], ["O", 0.9906, 0.9975, 0.8591], ["O", 0.7284, 0.2196, 0.6622], ["P", 0.7067, 0.6223, 0.7116], ["O", 0.4791, 0.8166, 0.9174], ["O", 0.9423, 0.0133, 0.7223], ["O", 0.9474, 0.5121, 0.7571]]}, "definitions": "The barrier for holes is the channel's valence edge less the insulator's, and that for electrons is the insulator's conduction edge less the channel's. By our own rule, the glass's valence edge passes over one filled level for every 20 anions, which in oxides usually puts it 0.2 to 0.7 eV under the highest, and with nitrogen can put it further. Its conduction edge passes over up to as many empty levels that are spread over fewer than ten atoms.", "run_times": ["r²SCAN and HSE06 on the channel's crystal in our DFT code (4 atoms): 11 s on 16 vCPUs (Intel Xeon).", "melt, quench and vibrations of the glass with PET-MAD, 6 runs (105 atoms): 837 to 3,979 s each on 4 vCPUs (AMD EPYC, Intel Xeon).", "r²SCAN relaxation of the glass in our DFT code, 6 runs (105 atoms): 219 to 714 s each on 16 vCPUs (Intel Xeon).", "levels of the glass in our DFT code, once with HSE06 and twice with dielectric-dependent PBE0, 6 runs (105 atoms): 305 to 453 s each on 16 vCPUs (Intel Xeon).", "melt and quench of the insulator on the channel with PET-MAD, 10 runs (289 atoms): 990 to 1,743 s each on 16 vCPUs (AMD EPYC, Intel Xeon).", "r²SCAN relaxation of the stack in our DFT code, 10 runs (379 atoms): 553 to 1,644 s each on 16 vCPUs (Intel Xeon)."]}